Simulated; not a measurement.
{"film": "Ru", "face": "Ru(0001)", "precursor": "RuF5", "co_reactants": ["Si2H6"], "about": "A calculated cycle of thermal atomic layer deposition (ALD), in growth on one face of the film itself, so it says nothing of nucleation on another material. Its values are calculated, and use a measurement only where they say so. The precursor and the process may never have been tried, and volatility wasn't calculated. * marks an adsorbed species, (g) a gas and (s) a solid. Formulas show which atoms are joined, and no multiple bonds.", "caveat": "In rev-vdW-DF2's tests of this slab with Cl, CO and an adatom, a finer k-mesh than the energies' moved an energy of adsorption by up to 0.01 eV (0.5%), a wider cell (where the site was the same) by 0.01 eV (0.6%), and more held layers by 0.07 eV (3.3%), where the percentages are of those energies' mean size.", "series": ["Thermal ALD on Ru(0001) with Si2H6, in which the metal's precursor changes", "Thermal ALD on Ru(0001) from RuF5, in which the co-reactant changes", "Thermal ALD from RuF5 and Si2H6, in which the film or its face changes"], "conditions": "Single RuF5 units are in equilibrium with larger molecules, which are taken to land as such units with no barrier. ", "method": {"slab": "The slab was cut from the crystal at rev-vdW-DF2's lattice (a = 2.711, c = 4.276 Å), and is 6.4 Å thick, with its lowest 50% of atoms held.", "dft": "Plane-wave PAW DFT in our DFT code. Each adsorbed fragment and each step was calculated alone on a slab about 11 to 14 Å wide. Learned potentials proposed poses and paths, and rev-vdW-DF2 gave the structures and the adsorbates' harmonic vibrations. r²SCAN+rVV10, optB88-vdW and RPBE are single points on those. optB88-vdW is close kin to rev-vdW-DF2, so their agreement shows little. RPBE has no dispersion, and can leave a molecule unbound on those structures, which acts as a false barrier to its landing, so its kinetics means little for bulky precursors.", "network": "The steps were listed by rule: the loss of each ligand, the scissions of small fragments, chosen transfers of H and of ligands, and the ways to volatile products. A step outside that list may be faster. A metal complex or silane that any of our cycles doses is taken only in the pose in which it lands, even where a step makes it on the face. Some have a form that is lower by 0.2 to about 2 eV, so such a step can be far too slow.", "rates": "Harmonic transition-state theory, on the adsorbates' own modes less a saddle's lowest, with those under 50 cm⁻¹ raised to that, and ideal gases with their full entropy. There's no tunnelling, and equivalent paths count once. Diffusion and a molecule's landing in its adsorbed state are assumed to have no barrier. An atom joins or leaves a solid, with no barrier, as a bare adatom. On a flat face a lone one usually lies well above the solid, so the last ligand may leave more easily at a real step or island. A metal atom can also do so with one of the face's O, as at a kink, and in a further run with one halogen. Either can give etching, which may or may not be real. Where DFT's layers of a compound film's own elements, or of Al or Zn, gather into islands, atoms also pass straight between those and the solids, which can speed etching as well as growth, though a step's values are a lone adatom's. Other atoms first have to leave theirs.", "simulation": "Our own mean-field rate equations, with 15 sites a nm² and nothing fitted to measurements, ran from the clean face for up to 100 cycles. Residues can go on building up for thousands, so even a growth that isn't marked as still changing may later fall, or stop. By-products never return, one with a metal, Si or B but no C or H leaves no faster than its vapour pressure in that functional allows (where it isn't also a reactant, and the calculated solids and 100 Pa of O2 can make it up; RPBE's is often many powers of ten above the others', and can give false etching), and the face keeps its structure. In a cycle, residues stay on top and block the face, and a solid that their chemical potentials favour is only noted. The precursor was also run by itself, on the steps that all its cycles on this face share, and once more with its metal's carbides, nitrides, oxides and phosphides free to grow and one atomic layer of the film within reach. Any carbon of its own can also become graphite, with no barrier, in a third such run, and in no other. In those three its own O, and its N except on a nitride, are crowded as its other fragments are. No other solid has a surface of its own, so the model can miss the growth of an oxide that ends a real window. The cycles ended sooner only where they repeated exactly, or were very slow to integrate. Any others are marked as still changing if their deposit varied by over 5% plus 0.005 atoms a nm² in the last 30, unless they swing. A swing's mean can depend on the time steps. Si or B that nothing takes up stays adsorbed, so its dose limits itself by assumption. Bare foreign adatoms that are under 1e-20 a site name no solid, unless the face also holds islands of them, or bare carbon chains. A gas whose solids weren't calculated is assumed to have another halide's vapour pressure: RuF3 takes RhF3's and RuF4 takes RhF4's. In rev-vdW-DF2 at 300 °C, 37 pairs of one metal's like chlorides, bromides and iodides, of which at least one was under 100 Pa, differed by a mean 0.8 powers of ten (6% of the free energy of vaporisation), and Mo's and Rh's fluorides by up to 4.", "crowding": "A fragment's binding weakens as in DFT's layers of it, or of one with the same two or more atoms other than H, and steeply beyond the densest, which a small cell can make too sharp for a large ligand. Any other, and NH3, is raised by the layer's spreading pressure times its van der Waals footprint, and if it's volatile by at most its binding. Any attraction in DFT's layers is left out, unless single atoms gather into islands. A gas with a calculated vapour pressure counts as volatile above 1e-4 Pa, a sharp switch that can itself start or stop the growth. Only this cycle's own layers lend their curves, so another cycle on this face may crowd the same fragment differently. A molecule that may lie on top of the layer takes almost no room, so one that evaporates slowly can pile up past a layer. A metal complex's saddle is raised as its reactants are, and any other by the mean of its two sides. There are no hydrogen bonds between unlike species, so NH3 and H2O are hindered too much. In 5678 of our rev-vdW-DF2 calculations of a fragment or a saddle in a layer of another, made after this rule was chosen, the mean rise was 0.52 eV, and 0.80 eV by this rule, whose mean error was 0.50 eV (77% of the rises' mean size). 40% of those layers were of O, CO, Cl or F, and 75% on pure metals. A full layer can jam, since a step's products need their whole size in it, which can give a false lack of growth. Growth can be very sensitive to those sizes: making one residue 7% smaller cut one cycle's a hundredfold, and giving fragments that differ only in H their own sizes, in place of one, moved some onsets by over 200 K, in several functionals alike. The model also assumes that H crowds only H, that bare metal atoms crowd only each other, that a co-reactant's own O, N, halogen, Si, B, Al or Zn species crowd only each other (but for O beside a halide or oxide precursor), and that all the rest crowd each other. In DFT's layers those groups do crowd each other. The assumption stands in for a real layer's defects and for reactions on top of it, so the groups' amounts can add up to more than a real face holds. One further run has a single group."}, "checks_against_measurements": ["This model missed our pass mark against published processes (70% of each outcome right, and temperatures within 50 K, better than guessing their median and 75% in order). So did an earlier version, whose cases guided its changes. It ran at its own doses, on flat faces, and is fitted to no case, but wasn't built blind to any. Growth counted, self-limited or not, at any temperature that the paper tried, unless one foreign solid stayed favoured. The figures are rev-vdW-DF2's. Its new cases are too few for a pass. Of 6 processes that grew the metal, it grew it in 3, but all of those are just old cases with one more dose. In 6 that grew an oxide or a nitride, it grew no metal, but nothing else either. For 7 precursors, its temperatures of decomposition were a mean 219 K from the published ones (42% of the absolute temperature; +162 K with its sign), or 120 K (23%; +40 K) if their carbon can become graphite, against 85 K for guessing their median. Many of the published ones are only upper bounds, and one is disputed. On the old cases, which are no test of the changes, it grew the metal in 19 of the 24 that did (RPBE in 4, and rev-vdW-DF2 in 2 if every adsorbate crowds every other), and wrongly in 3 of the 11 that didn't. It was off by 78 K (16%; +58 K) in 18 lowest reported temperatures of growth, against 47 K for guessing, and by 267 K (50%; +255 K) in 8 of decomposition, or 126 K (24%; +37 K) with graphite, against 86 K. Temperatures outside 50 to 650 °C count as those ends, and without graphite 9 of the 15 precursors didn't decompose below 650 °C. Most of the processes that grew the metal burn the ligands of Ru, Rh or Ir, and none confirms the model's growth from a chloride, or of a silicide or an aluminide.", "Against the tabulated enthalpies of 26 whole reactions of 12 precursors (halides, carbonyls and RuO₄), for each molecule of precursor, the mean absolute error was 1.57 eV (47% of the mean size) in rev-vdW-DF2, 1.59 (47%) in r²SCAN+rVV10, 1.94 (57%) in optB88-vdW and 1.76 (52%) in RPBE. Every one was too far uphill in every method, so the methods' spread doesn't show this error. VASP repeated three of them in all but RPBE, and was a further 0.05 to 0.36 eV uphill (2% to 13% of the error). In rev-vdW-DF2, 93 differences between them of over 0.3 eV (5.1 on average) were 15% off, and 95% had the right sign. So rev-vdW-DF2 missed our pass mark (0.5 eV and 15%). For 3 that burn two precursors' ligands, the mean absolute error was 5.53 eV (8.9% of the mean size) in rev-vdW-DF2, 4.46 (7.1%) in r²SCAN+rVV10, 5.67 (9.1%) in optB88-vdW and 4.88 (7.8%) in RPBE. So rev-vdW-DF2 missed our pass mark (the same).", "Against 15 barriers of small molecules on Ru, Rh, Ir and NiAl, derived from measurements (three are those of functionals that match molecular beams, one of them RPBE), the mean absolute error was 0.41 eV (46% of the mean size) in rev-vdW-DF2, 0.50 (55%) in r²SCAN+rVV10, 0.35 (39%) in optB88-vdW and 0.16 (18%) in RPBE. On average rev-vdW-DF2 put the 7 from the gas 0.56 eV (77%) too low, the 5 splittings on the surface 0.29 eV (31%) too low and the 3 recombinations 0.28 eV (22%) too high. In rev-vdW-DF2, 29 differences between them of over 0.2 eV (0.87 on average) were 58% off, and 86% had the right sign. So rev-vdW-DF2 missed our pass mark (0.2 eV and 25%, with differences under 50% off and 85% right in sign). RPBE met it. Trends between faces are barely tested. No measured case had a halogen, a precursor or a large ligand, or was on Mo or a silicide.", "Against 9 binding energies of H, O and small molecules on Ru, Rh and Ir, derived from measurements, the mean absolute error was 0.33 eV (29% of the mean size) in rev-vdW-DF2, 0.49 (43%) in r²SCAN+rVV10, 0.33 (29%) in optB88-vdW and 0.29 (25%) in RPBE. In rev-vdW-DF2, all of them were too strong. RPBE's error is mostly that of NH₃ and two alkanes, which it binds too weakly or not at all. So rev-vdW-DF2 missed our pass mark (0.2 eV and 25%, with differences under 50% off and 85% right in sign). Trends between faces are barely tested. No measured case had a halogen, a precursor or a large ligand, or was on Mo or a compound."], "this_network": {"fragments": 28, "steps": {"with a saddle": 25, "with no saddle on their lowest proposed path": 4, "with an estimated top": 4, "dropped, since a fragment of theirs falls apart by itself": 5}, "layers": 6}, "how_steps_are_given": "All are for the bare face, and count from reactants that lie apart, so crowding changes them. A rate is the constant times each reactant's coverage, and a landing's is for one site at its dose's pressure. The lists of fastest steps rank only scissions, chosen transfers and desorption, and not additions or most other reverse steps, which may be faster.", "cycle": {"simulation": "rev-vdW-DF2's at 250 °C", "outcome": "self-limited growth", "its last cycle's balance for each Ru atom, to two figures, without traces but with side reactions, which an endless supply of gas can make huge": "7.4 [RuF5]2(g) + 0.83 RuF5(g) + 3 Si2H6(g) → Ru(s) + 15 RuF4(g) + 3.6 SiF4(g) + 0.54 SiHF3(g) + 1.8 SiF2(g) + 8.5 H2(g) + 0.058 SiH4(g) + 0.14 HF(g)", "doubt": "On a real face they may stay, or react in another way.", "route": "One closed route along that cycle's net flows, for one unit of Ru. Others run beside it, so its net reaction needn't be the balance.", "net": {"reaction": "1/2 [RuF5]2(g) + 5/8 Si2H6(g) → Ru(s) + 5/4 SiF4(g) + 15/8 H2(g)", "electronic energy, and free energy at 200, 300 and 400 °C with each gas at 1 bar, in eV": {"rev-vdW-DF2": [-9.98, -11.07, -11.28, -11.49], "r²SCAN+rVV10": [-9.96, -11.05, -11.26, -11.47], "optB88-vdW": [-9.83, -10.93, -11.14, -11.35], "RPBE": [-9.4, -10.49, -10.7, -10.91]}, "by_other_methods": {"about": "Enthalpy at 298 K, partly from measurement. The gases and the solid's free atoms are in each method, in Gaussians, with rev-vdW-DF2's vibrations. It has no spin–orbit coupling, whose lowering of a heavy atom would put deposition further downhill. No rate or simulation uses it. Against the tabulated enthalpies of 12 reductions of gaseous halides and oxides by H₂, the mean absolute error was 0.46 eV (20% of the mean size) in ωB97M-V, 0.55 (23%) in ωB97M(2) and 0.35 (15%) in CCSD(T). So ωB97M-V missed our pass mark (0.5 eV and 15%). On the 26 reactions by which the slabs' methods were checked, the mean absolute error was 0.72 eV (21% of the mean size) in ωB97M-V, 0.85 (25%) in ωB97M(2) and 0.32 (9.4%) in CCSD(T). On the 3 that burn ligands, the mean absolute error was 1.68 eV (2.7% of the mean size) in ωB97M-V, 1.68 (2.7%) in ωB97M(2) and 0.32 (2.1%) in CCSD(T) (on the 1 that gave a value). No scored case had Rh or Ir.", "enthalpy_at_25_°C_eV": {"ωB97M-V": -11.67, "ωB97M(2)": -11.3}}}, "doses": [{"dose": "RuF5", "sum": "1/2 [RuF5]2(g) + 5/4 Si* → Ru(s) + 5/4 SiF4(g)", "steps": [{"step": "[RuF5]2(g) → 2 RuF5*", "times": "1/2", "rev-vdW-DF2": [-7.02, 0.0, 3.6, 3.3, 1.7], "r²SCAN+rVV10": [-7.65, 0.0, 3.6, 3.6, 3.3], "optB88-vdW": [-7.11, 0.0, 3.6, 3.4, 2.2], "RPBE": [-4.4, 0.0, 0.9, -1.3, -2.8]}, {"step": "RuF5* → RuF4* + F*", "rev-vdW-DF2": [-0.36, 0.29, 10.3, 10.8, 11.2], "r²SCAN+rVV10": [-0.39, 0.39, 9.1, 9.9, 10.4], "optB88-vdW": [-0.43, 0.28, 10.4, 10.9, 11.2], "RPBE": [-0.24, 0.26, 10.6, 11.0, 11.4], "bonds_at_the_saddle": "Ru–F 2.68 Å", "log10_prefactor": 13.3}, {"step": "RuF4* → RuF3* + F*", "rev-vdW-DF2": [-0.51, 0.17, 10.8, 11.1, 11.4], "r²SCAN+rVV10": [-0.37, 0.31, 9.4, 9.9, 10.3], "optB88-vdW": [-0.41, 0.25, 10.0, 10.4, 10.8], "RPBE": [-0.64, 0.02, 12.4, 12.4, 12.5], "bonds_at_the_saddle": "Ru–F 2.14 Å", "log10_prefactor": 12.6}, {"step": "RuF3* → RuF2* + F*", "rev-vdW-DF2": [0.01, 0.43, 8.9, 9.7, 10.3], "r²SCAN+rVV10": [0.03, 0.49, 8.4, 9.3, 9.9], "optB88-vdW": [0.03, 0.44, 8.9, 9.7, 10.2], "RPBE": [-0.04, 0.34, 10.0, 10.6, 11.0], "bonds_at_the_saddle": "Ru–F 2.99 Å", "log10_prefactor": 13.6}, {"step": "RuF2* → RuF* + F*", "rev-vdW-DF2": [-0.41, 0.16, 11.4, 11.7, 11.9], "r²SCAN+rVV10": [-0.42, 0.18, 11.1, 11.5, 11.7], "optB88-vdW": [-0.41, 0.15, 11.5, 11.7, 11.9], "RPBE": [-0.38, 0.15, 11.5, 11.8, 12.0], "bonds_at_the_saddle": "Ru–F 2.54 Å", "log10_prefactor": 13.1}, {"step": "RuF* → Ru* + F*", "rev-vdW-DF2": [0.7, 1.0, 4.5], "r²SCAN+rVV10": [0.65, 1.5, 3.4, 4.8], "optB88-vdW": [0.68, 1.09, 1.3, 3.3, 4.7], "RPBE": [0.92, -0.8, 1.6, 3.2], "bonds_at_the_saddle": "Ru–F 2.66 Å", "log10_prefactor": 12.9}, {"step": "Si* + F* → SiF*", "times": "5/4", "rev-vdW-DF2": [-1.26, 0.46, 8.2, 9.0, 9.6], "r²SCAN+rVV10": [-1.24, 0.57, 7.0, 8.0, 8.8], "optB88-vdW": [-1.24, 0.45, 8.2, 9.1, 9.7], "RPBE": [-1.46, 0.41, 8.7, 9.4, 10.0], "bonds_at_the_saddle": "F–Si 2.56 Å", "log10_prefactor": 13.1}, {"step": "SiF* + F* → SiF2*", "times": "5/4", "rev-vdW-DF2": [-0.57, 0.42, 8.4, 9.2, 9.7], "r²SCAN+rVV10": [-0.52, 0.55, 7.0, 8.0, 8.7], "optB88-vdW": [-0.61, 0.4, 8.6, 9.3, 9.9], "RPBE": [-0.71, 0.38, 8.8, 9.5, 10.0], "bonds_at_the_saddle": "F–Si 2.48 Å", "log10_prefactor": 12.8}, {"step": "SiF2* + F* → SiF3*", "times": "5/4", "rev-vdW-DF2": [-0.71, 0.38, 8.5, 9.2, 9.7], "r²SCAN+rVV10": [-0.77, 0.4, 8.3, 9.1, 9.6], "optB88-vdW": [-0.75, 0.37, 8.7, 9.4, 9.8], "RPBE": [-0.73, 0.38, 8.5, 9.3, 9.8], "bonds_at_the_saddle": "Si–F 2.45 Å", "log10_prefactor": 12.6}, {"step": "SiF3* + F* → SiF4*", "times": "5/4", "note": "Its top is the highest of several saddles.", "rev-vdW-DF2": [-0.02, 0.61, 5.7, 6.9, 7.7], "r²SCAN+rVV10": [0.14, 0.67, 5.1, 6.4, 7.3], "optB88-vdW": [-0.09, 0.58, 6.1, 7.2, 8.0], "RPBE": [-0.51, 0.5, 6.9, 7.8, 8.5], "bonds_at_the_saddle": "Si–F 1.67 Å", "log10_prefactor": 12.3}, {"step": "SiF4* → SiF4(g)", "times": "5/4", "rev-vdW-DF2": [0.21, 0.21, 13.0, 13.1, 13.1], "r²SCAN+rVV10": [0.33, 0.33, 11.7, 12.1, 12.4], "optB88-vdW": [0.3, 0.3, 12.2, 12.5, 12.7], "RPBE": [-0.13, 0.0, 13.0, 13.1, 13.1], "log10_prefactor": 14.9}, {"step": "Ru* → Ru(s)", "reaction_energy_eV": {"rev-vdW-DF2": -1.34, "r²SCAN+rVV10": -1.37, "optB88-vdW": -1.26, "RPBE": -1.24}}]}, {"dose": "Si2H6", "sum": "5/8 Si2H6(g) → 15/8 H2(g) + 5/4 Si*", "steps": [{"step": "Si2H6(g) → SiH2* + SiH* + 3 H*", "times": "5/8", "note": "No minimum was found for Si2H6*, whose pieces stand for it.", "rev-vdW-DF2": [-5.73, 0.0, 5.0, 5.0, 4.9], "r²SCAN+rVV10": [-6.46, 0.0, 5.0, 5.0, 4.9], "optB88-vdW": [-5.25, 0.0, 5.0, 5.0, 4.9], "RPBE": [-4.35, 0.0, 5.0, 5.0, 4.9]}, {"step": "SiH2* → SiH* + H*", "times": "5/8", "rev-vdW-DF2": [-0.13, 0.01, 13.0, 13.1, 13.1], "r²SCAN+rVV10": [-0.11, 0.02, 13.0, 13.1, 13.1], "optB88-vdW": [-0.11, 0.02, 13.0, 13.1, 13.1], "RPBE": [-0.09, 0.03, 13.0, 13.1, 13.1], "bonds_at_the_saddle": "Si–H 2.31 Å"}, {"step": "SiH* → Si* + H*", "times": "5/4", "rev-vdW-DF2": [-0.24, 0.1, 12.5, 12.6, 12.7], "r²SCAN+rVV10": [-0.25, 0.11, 12.4, 12.5, 12.6], "optB88-vdW": [-0.18, 0.14, 12.0, 12.2, 12.4], "RPBE": [-0.11, 0.19, 11.5, 11.8, 12.0], "bonds_at_the_saddle": "Si–H 2.09 Å", "log10_prefactor": 13.5}, {"step": "2 H* → H2*, with no saddle by assumption", "times": "15/8", "note": "Many starts of H2* fell apart as they relaxed on the learned potential PET-MAD, so the simulation lets it split and rejoin with no saddle, beside any path that has one. DFT didn't test that.", "reaction_energy_eV": {"rev-vdW-DF2": 0.71, "r²SCAN+rVV10": 0.77, "optB88-vdW": 0.67, "RPBE": 0.66}}, {"step": "H2* → H2(g)", "times": "15/8", "rev-vdW-DF2": [0.52, 0.52, 9.1, 9.9, 10.5], "r²SCAN+rVV10": [0.69, 0.69, 7.3, 8.5, 9.3], "optB88-vdW": [0.44, 0.44, 9.9, 10.6, 11.1], "RPBE": [0.28, 0.28, 11.6, 12.0, 12.3], "log10_prefactor": 14.5}]}]}, "competing_reactions": {"fastest_steps_of_each_reactant_and_ligand": {"RuF5*": [{"step": "RuF5* → RuF4* + F*", "values": "as above"}, {"step": "RuF5* + Si* → RuF4* + SiF*", "rev-vdW-DF2": [-1.61, 0.45, 8.4, 9.2, 9.8], "r²SCAN+rVV10": [-1.63, 0.66, 6.1, 7.3, 8.2], "optB88-vdW": [-1.66, 0.43, 8.6, 9.4, 10.0], "RPBE": [-1.71, 0.47, 8.2, 9.0, 9.6], "bonds_at_the_saddle": "Ru–F 2.06 Å, F–Si 2.18 Å"}, {"step": "RuF5* + SiH3* → RuF4* + SiHF* + 2 H*", "note": "In DFT further bonds parted beyond its top. No minimum was found for SiH3F*, whose pieces stand for it.", "rev-vdW-DF2": [-1.78, 0.87, 3.0, 4.6, 5.8], "r²SCAN+rVV10": [-1.78, 1.02, 1.4, 3.3, 4.6], "optB88-vdW": [-1.76, 0.8, 3.7, 5.2, 6.2], "RPBE": [-1.71, 1.15, -0.1, 2.1, 3.6], "bonds_at_the_saddle": "Ru–F 1.91 Å, F–Si 2.40 Å", "log10_prefactor": 12.2}, {"step": "RuF5* → RuF5(g)", "rev-vdW-DF2": [4.43, 4.43, -28.2, -20.2, -14.5], "r²SCAN+rVV10": [4.91, 4.91, -33.4, -24.4, -18.1], "optB88-vdW": [4.51, 4.51, -29.1, -20.9, -15.2], "RPBE": [2.82, 2.82, -11.1, -6.0, -2.5], "log10_prefactor": 18.8}]}, "the_precursor_alone": {"gases_given_off_less_taken_up_per_nm2": {"RuF5(g)": -12, "RuF4(g)": 12, "[RuF5]2(g)": -0.2}, "left_on_each_nm2": {"F*": 15}, "doubt": "On a real face they may stay, or react in another way.", "one_of_its_routes": "RuF5(g) → RuF4(g) + F*", "steps": [{"step": "RuF5(g) → RuF5*", "rev-vdW-DF2": [-4.43, 0.0, 1.9, 3.3, 3.7], "r²SCAN+rVV10": [-4.91, 0.0, 0.1, 2.0, 3.2], "optB88-vdW": [-4.51, 0.0, 1.5, 3.7], "RPBE": [-2.82, 0.0, 3.8, 3.7, 3.7]}, {"step": "RuF5* → RuF4* + F*", "values": "as above"}, {"step": "RuF4* → RuF4(g)", "rev-vdW-DF2": [4.07, 4.07, -24.4, -17.0, -11.8], "r²SCAN+rVV10": [4.28, 4.28, -26.6, -18.8, -13.4], "optB88-vdW": [4.19, 4.19, -25.6, -18.0, -12.7], "RPBE": [2.42, 2.42, -6.8, -2.5, 0.6], "log10_prefactor": 18.8}]}, "by_thermodynamics": {"RuF5": "none", "Si2H6": {"reaction": "2 Ru(s) + Si2H6(g) → 2 RuSi(s) + 3 H2(g)", "electronic energy, and free energy at 200, 300 and 400 °C with each gas at 1 bar, in eV": {"rev-vdW-DF2": [-2.89, -3.89, -4.07, -4.26], "r²SCAN+rVV10": [-3.13, -4.13, -4.31, -4.5], "optB88-vdW": [-2.43, -3.43, -3.61, -3.8], "RPBE": [-2.54, -3.54, -3.72, -3.91]}}}}, "simulated_growth": {"about": "Simulated every 25 °C. Growth is the metal's atoms a nm² in the last cycle, and counts from 0.15. That deposit may then still be changing, by tenfold or more. What one reactant deposits otherwise is named at about that share, and etching is a net loss of the metal. Such rates assume an endless supply of gas. Self-limited growth needn't be saturated, since the cycle may clear the residues that stop a reactant by itself. A window is where growth is self-limited, the metal's share of the deposit is within 9 at.% of the film's, the precursor doesn't go on depositing with its residues, and no foreign solid is named. One is named only if it's favoured at the end of every dose (in unlimited growth, of the precursor's), among the elements and the incomplete set of compounds, nearly all binary, that were calculated. The face also has to hold over one atom a nm² of each of its foreign elements, even if only in whole ligands, so a solid may be favoured within a window too. Of several, the one that gains most for each of its atoms is named, though another may be more stable. Where the cycles swing, and no solid passes that test in all of them, one that passes it in over half of them is named. All four functionals put every checked deposition from a halide, a carbonyl or RuO4 too far uphill, by about half of its enthalpy's mean size, so a lack of growth, or etching, may be false even where they agree.", "doubt": "That rate is an upper bound, and the pressure can be several powers of ten off, so any etching, onset or end of growth there is unsure. Whether rev-vdW-DF2 has a window rests on which adsorbates are assumed to crowd each other.", "rev-vdW-DF2": {"outcomes": {"50 to 75 °C": "no growth of Ru, with solid Ru2Si3 favoured", "100 to 650 °C": "self-limited growth"}, "°C": [150, 350], "Ru from the precursor alone": [0, 0, 0, 0, 0, 0, 0], "where_the_layer_swings_from_cycle_to_cycle_so_that_the_last_ones'_mean_is_given": "100 °C", "at_75_°C_where_the_cycles_give_no_growth": {"most_limiting_step": "RuF* → Ru* + F*, in the dose and purge of Si2H6. Made ten times faster both ways, it raises the growth a few cycles later from 0.076 to 0.72, the most of 14 tried that pile up no residue. It makes a bare adatom, which real growth may not need."}}, "r²SCAN+rVV10": {"outcomes": {"50 °C": "no growth of Ru, with solid Ru2Si3 favoured", "75 °C": "self-limited growth, with solid Ru2Si3 favoured", "100 to 650 °C": "self-limited growth"}, "°C": [150, 350], "Ru from the precursor alone": [0, 0, 0, 0, 0, 0, 0], "at_50_°C_where_the_cycles_give_no_growth": {"most_limiting_step": "RuF* → Ru* + F*, in the dose and purge of Si2H6. Made ten times faster both ways, it raises the growth a few cycles later from 0.018 to 0.17, the most of 14 tried that pile up no residue. It makes a bare adatom, which real growth may not need."}}, "optB88-vdW": {"outcomes": {"50 °C": "no growth of Ru, with solid Ru2Si3 favoured", "75 °C": "self-limited growth, with solid Ru2Si3 favoured", "100 to 650 °C": "self-limited growth"}, "°C": [150, 350], "Ru from the precursor alone": [0, 0, 0, 0, 0, 0, 0]}, "RPBE": {"outcomes": {"50 °C": "no growth of Ru, with solid Ru2Si3 favoured", "75 to 125 °C": "no growth of Ru, with solid RuSi favoured", "150 °C": "self-limited growth, with solid RuSi favoured", "175 to 550 °C": "self-limited growth", "575 to 650 °C": "etching"}, "°C": [150, 350], "Ru in a cycle": [0], "Ru from the precursor alone": [0, 0, 0, 0, 0, 0, 0], "where_the_layer_swings_from_cycle_to_cycle_so_that_the_last_ones'_mean_is_given": "100 °C", "at_125_°C_where_the_cycles_give_no_growth": {"most_limiting_step": "RuF* → Ru* + F*, in the dose and purge of Si2H6. Made ten times faster both ways, it raises the growth a few cycles later from 0.05 to 0.48, the most of 20 tried that pile up no residue. It makes a bare adatom, which real growth may not need."}}, "rev-vdW-DF2, if every adsorbate crowds every other": {"50 to 225 °C": "no growth of Ru, with solid Ru2Si3 favoured", "250 to 550 °C": "no growth of Ru", "575 to 650 °C": "no growth of Ru, with solid Ru2Si3 favoured"}, "rev-vdW-DF2, if a metal atom can join or leave the film with one halogen, as at a kink": {"50 to 400 °C": "self-limited growth", "425 to 650 °C": "etching"}}, "one_simulated_cycle": {"about": "Only the largest amounts are given.", "doses": [{"dose": "RuF5", "gases_given_off_less_taken_up": {"RuF4(g)": 48, "[RuF5]2(g)": -24, "SiF4(g)": 9.8, "[RuF5]3(g)": -0.067}, "left_after_its_purge": {"F*": 14}}, {"dose": "Si2H6", "gases_given_off_less_taken_up": {"H2(g)": 28, "Si2H6(g)": -9.9, "SiHF3(g)": 1.8, "HF(g)": 0.47, "SiH4(g)": 0.19, "SiH2F2(g)": 0.11}, "left_after_its_purge": {"Si*": 16, "SiF*": 0.26}}]}, "simulated_window_up_to_400_°C": {"rev-vdW-DF2, if every adsorbate crowds every other": "none", "rev-vdW-DF2, if a metal atom can join or leave the film with one halogen, as at a kink": "50 to 400 °C", "solids_within_a_cycle": "The model keeps such atoms on top, for another dose to remove, so a real film may be less pure, or that solid."}}